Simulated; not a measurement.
{"formula": "KSi2P3", "space_group": "C2/c", "property": "relaxed structure and ground state", "method": {"name": "LAK", "program": "VASP 6.6.1", "in_general": "The crystal is relaxed with density functional theory in VASP, a plane-wave PAW code, using LAK, a meta-GGA functional, with spin. DFT starts from a learned potential's guess (PET-MAD or PET-OMat) where that lies near the starting structure, and from the starting structure too where the guess goes far. A few collinear magnetic orders are tried wherever a moment survives, and the relaxation keeps the starting symmetry unless such an order lowers it. All this is at 0 K, for perfectly ordered crystals, without zero-point energy, spin–orbit coupling, a Hubbard U or long-range dispersion forces. VASP gives the energies, forces and stresses, and our own optimiser moves the atoms and the cell, with the stress corrected for the finite cutoff."}, "values": {"volume_Å3_per_atom": 22.8, "density_g_per_cm3": 2.28, "formation_energy_eV_per_atom": -0.448, "band_gap_eV": 1.46, "least_direct_gap_eV": 1.55, "magnetic_order": "none"}, "structure": {"cell": {"a": 10.233, "b": 10.232, "c": 21.057, "beta": 96.99}, "sites": [["K", "8f", 0.0791, 0.1876, 0.0681], ["K", "8f", 0.1703, 0.4371, 0.4317], ["Si", "4e", 0, 0.06, 0.25], ["Si", "4e", 0, 0.5646, 0.25], ["Si", "8f", 0.0315, 0.1878, 0.8754], ["Si", "8f", 0.2187, 0.4378, 0.6252], ["Si", "8f", 0.2477, 0.1877, 0.75], ["P", "8f", 0.0783, 0.3132, 0.5627], ["P", "8f", 0.1037, 0.4322, 0.1852], ["P", "8f", 0.1138, 0.0572, 0.6835], ["P", "8f", 0.1361, 0.1923, 0.3148], ["P", "8f", 0.1472, 0.3182, 0.8164], ["P", "8f", 0.1725, 0.0625, 0.9374]], "relaxed_in": "LAK", "starting_structure": "a measured one from the Crystallography Open Database", "before_relaxation": {"space_group": "C2/c", "cell": {"a": 10.133, "b": 10.138, "c": 21.118, "beta": 96.88}, "sites": [["K", "8f", 0.079, 0.1879, 0.067], ["K", "8f", 0.1706, 0.4373, 0.433], ["Si", "4e", 0, 0.061, 0.25], ["Si", "4e", 0, 0.564, 0.25], ["Si", "8f", 0.031, 0.1875, 0.8736], ["Si", "8f", 0.2192, 0.4375, 0.6266], ["Si", "8f", 0.2484, 0.1877, 0.75], ["P", "8f", 0.0787, 0.3125, 0.5639], ["P", "8f", 0.1013, 0.4301, 0.1847], ["P", "8f", 0.1156, 0.0556, 0.6838], ["P", "8f", 0.134, 0.1953, 0.3153], ["P", "8f", 0.1488, 0.3195, 0.8164], ["P", "8f", 0.1718, 0.0623, 0.9361]]}}, "measured": ["Measured at an unlisted temperature: a = 10.133 Å, b = 10.138 Å, c = 21.118 Å and β = 96.88° (Feng et al., Journal of Solid State Chemistry, 2013; COD 1562574). The relaxed volume is 1.6% larger. In the measured cell, the relaxed fractional coordinates put every atom within 0.04 Å of its measured place."], "notes_on_the_results": {"notes": ["Relaxed KSi₂P₃: space group C2/c, 48 atoms in the primitive cell, 22.80 Å³ per atom, 2.28 g/cm³", "Neighbours: K1 and K2 have 8 P at 3.28 to 3.62 Å and 2 K at 3.61 to 3.63 Å. Si1, Si2 and Si5 have 4 P at 2.27 Å [SiP₄ tetrahedron, angles 105 to 116°]. Si3 and Si4 have 4 P at 2.23 to 2.26 Å [SiP₄ tetrahedron]. P1 and P6 have 2 Si at 2.23 Å (108 to 109° apart) and 4 K at 3.28 to 3.62 Å. P2, P3, P4 and P5 have 3 Si at 2.25 to 2.27 Å and 2 K at 3.47 to 3.50 Å. The shortest Si–Si distance is 3.58 Å.", "Formation energy: −0.448 eV per atom, from bcc K (space group Im-3m), Si (space group Fd-3m) and black P (space group Cmce; measured enthalpies usually start from red P or else from white P, which lies higher).", "Magnetism: no moments survive from a start with parallel spins.", "Band gap (LAK): 1.46 eV, indirect, from a point near k = (0.47, 0, −0.17) to Γ. At their nearest, the two edges' k-points lie 0.29 Å⁻¹ apart. The least direct gap is 1.55 eV, at Γ. Here k is in the reciprocal axes of the conventional cell."]}, "run_times": {"this_calculation": ["The learned potential PET-MAD, first guess at the structure, which DFT may not use (48 atoms): 13 s on 4 vCPUs (AMD EPYC).", "VASP, LAK single point, 2 runs (48 atoms): 7.3 min (18 k-points) and 7.6 min (9 k-points, spin-polarised, light settings) on 16 vCPUs (AMD EPYC).", "The learned potential PET-OMat, finite-difference Hessian to precondition DFT's relaxation (48 atoms): 17 s on 4 vCPUs (AMD EPYC).", "VASP, LAK relaxation (48 atoms, 9 k-points, 4 steps): 14 min on 16 vCPUs (AMD EPYC).", "VASP, LAK single point with band energies (48 atoms, 15 k-points, bands at 90 k-points): 63 min on 16 vCPUs (AMD EPYC).", "Together these used 25 vCPU-hours."]}}